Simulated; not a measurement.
{"material": "amorphous Sb₂₁Se₇₉", "nominal_atomic_percent": {"Sb": 21.0, "Se": 79.0}, "how_its_cells_were_made": "A learned potential (a NEP) cooled 6 melts of about 100 atoms (starting temperature 1200 K) at 0.7 K/ps, under 0.3 GPa, and another, PET-MAD, annealed them. VASP, in r²SCAN+rVV10 without spin, then relaxed each glass's atoms and volume at 0 K. The melts were cooled under a load, which was chosen to bring six trial glasses near their measured densities. So fast a quench leaves more disorder than a real glass has, and the composition may really crystallise or unmix.", "cell": "Number 6 of 6. One cell's values scatter about the glass's.", "atoms_in_the_cell": {"Sb": 20, "Se": 77}, "structure": {"method": "A learned potential's quench, last relaxed in r²SCAN+rVV10 by our DFT code.", "cubic_cell_side_angstrom": 14.302, "positions_angstrom": {"Sb": [[6.6, 13.71, 5.44], [5.25, 13.97, 8.93], [7.23, 2.92, 5.05], [12.6, 4.47, 6.34], [10.81, 11.47, 9.78], [7.72, 11.34, 8.31], [11.18, 11.14, 0.71], [11.09, 4.57, 10.65], [13.55, 10.23, 11.71], [12.91, 5.48, 1.62], [4.85, 3.3, 8.32], [14.19, 9.3, 3.12], [6.27, 14.13, 0.83], [5.32, 4.33, 2.47], [10.61, 7.9, 3.63], [5.98, 7.7, 8.36], [3.66, 5.98, 10.82], [14.02, 6.81, 8.93], [4.26, 2.31, 12.21], [3.62, 11.26, 1.07]], "Se": [[2.99, 13.14, 4.65], [11.09, 13.59, 8.25], [0.45, 2.57, 1.02], [10.83, 2.57, 6.08], [8.84, 9.52, 13.5], [7.84, 4.55, 3.12], [0.35, 1.14, 9.17], [6.16, 2.13, 10.29], [6.22, 5.76, 10.07], [10.75, 6.17, 7.13], [11.99, 12.3, 11.94], [12.87, 10.17, 8.98], [2.15, 6.49, 2.46], [4.46, 13.06, 13.64], [7.26, 6.35, 14.18], [10.9, 7.07, 1.19], [11.23, 10.43, 3.28], [11.3, 7.33, 10.22], [8.35, 13.07, 13.74], [8.87, 4.44, 12.12], [4.32, 5.47, 4.68], [0.56, 6.97, 0.77], [8.44, 0.84, 4.16], [4.39, 9.88, 10.5], [13.39, 0.61, 4.33], [3.85, 1.12, 7.25], [7.29, 10.55, 0.71], [0.31, 4.6, 12.26], [11.76, 8.31, 12.29], [13.48, 4.25, 8.84], [4.11, 4.73, 13.08], [12.52, 4.45, 13.37], [7.32, 6.63, 6.38], [8.32, 11.95, 4.51], [5.04, 2.1, 3.83], [14.12, 11.15, 4.99], [2.28, 9.62, 13.54], [9.46, 1.54, 14.2], [11.45, 13.48, 1.94], [10.63, 10.15, 6.78], [5.65, 7.39, 1.24], [0.63, 6.77, 11.42], [2.39, 8.59, 3.61], [7.57, 0.28, 7.77], [9.66, 3.92, 14.25], [13.56, 10.42, 0.18], [2.19, 6.32, 7.8], [1.29, 13.28, 9.29], [2.32, 2.54, 2.59], [5.2, 11.63, 7.57], [8.15, 9.99, 5.71], [6.2, 2.16, 14.09], [13.44, 1.4, 11.19], [7.53, 7.89, 12.41], [6.99, 8.95, 2.44], [11.7, 0.74, 0.22], [2.22, 9.67, 9.48], [7.97, 8.98, 9.39], [4.23, 8.76, 12.59], [4.73, 11.99, 3.61], [11.22, 1.75, 10.7], [11.2, 12.29, 6.24], [9.54, 4.66, 8.47], [1.28, 3.6, 4.38], [13.02, 7.22, 4.42], [6.72, 12.36, 10.73], [0.56, 13.3, 14.07], [3.14, 13.47, 10.63], [1.54, 12.68, 1.82], [5.62, 7.4, 4.95], [11.73, 2.22, 3.93], [2.38, 8.63, 7.38], [0.54, 1.79, 5.75], [1.92, 11.52, 5.96], [8.32, 13.89, 11.55], [1.51, 1.18, 13.78], [2.77, 3.66, 9.83]]}}, "density": {"method": "The volume that VASP's r²SCAN+rVV10 gave after the learned potential's quench.", "known_error": "It was about 4% under the measured density in 32 chalcogenide glasses and films.", "g_per_cm3": 4.83}, "thermal_conductivity": {"method": "Calculated by the harmonic theory of Allen and Feldman, in r²SCAN+rVV10 without spin, by our plane-wave PAW DFT code. That relaxed the cell's atoms again at its volume, to 0.003 eV/Å, and found its force constants by perturbation theory, at 300 eV and Γ. They were interpolated to 4×4×4 wavevectors. The long-ranged forces of the Born charges are left out in this cell, where the filled and empty levels at that k-point, which may be a defect's, lie within 0.5 eV, and the levels there are smeared by 0.05 eV. A mode's diffusivity sums its couplings to the others by the heat flux, and we gave that sum's delta function a Gaussian's standard deviation of 0.34 meV, which is four spacings of the lower half of the modes. The modes have Bose–Einstein statistics, and the structure is frozen at every temperature. Anharmonicity, the long free paths of sound waves, any electrons' heat and a film's interfaces are left out.", "known_error": "It usually reads low, and it failed its check on changes. For about 35 chalcogenide glasses and films at room temperature, it gave a median of about 0.75 of the measured value, and 0.6 to 1.15 for eight in ten. Most bulk selenides read about 0.7, as did Ge₂Sb₂Te₅, the best-measured film, while one laboratory's films and two Te-rich glasses mostly read high. It followed the changes among bulk Ge–Ga–Se glasses, but among like tellurides it did worse than assuming none. Other temperatures are unchecked, and many such glasses soften or crystallise below 600 K.", "cautions": ["Some of these results are doubtful; see the notes after them."], "at_300_k_w_per_m_k": 0.135, "along_x_y_and_z_at_300_k_w_per_m_k": [0.123, 0.152, 0.13], "by_temperature_w_per_m_k": {"100 K": 0.127, "150 K": 0.132, "200 K": 0.134, "250 K": 0.135, "300 K": 0.135, "400 K": 0.136, "500 K": 0.136, "600 K": 0.136}, "notes_on_the_results": {"cautions": ["In this cell, some interpolated modes away from Γ are imaginary, and are left out."]}}, "run_times": ["r²SCAN+rVV10 relaxation, perturbation theory and Allen–Feldman sums in our DFT code (97 atoms): 1,065 s on 16 vCPUs (AMD EPYC)."]}